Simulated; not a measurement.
{"formula": "PtCd2Ga", "space_group": "P6_3/mmc", "property": "plasma frequency and Fermi velocity", "method": {"name": "r²SCAN", "program": "The DFT code and BoltzTraP2 26.3.1", "known_error": "In our tests on 28 metals, its plasma frequencies missed the measured ones by 13% in the median and were mostly too high, most of all in the magnets Fe and FeSn, at 1.7 and 2.6 times the measured."}, "notes": ["BoltzTraP2 interpolated the bands from 135 irreducible k-points. The sums over the Fermi surface are at 300 K, without spin–orbit coupling. The plasma frequency is Drude's, unscreened. All electrons are taken to have one mean free path λ, which isn't calculated. Correlations that make electrons heavier are left out."], "values": {"plasma_frequency_eV": 5.89, "rms_fermi_velocity_1e5_m_per_s": 11.6, "resistivity_times_mean_free_path_1e-16_ohm_m2": 17.1, "lowest_plasma_frequency_eV": 3.15, "highest_plasma_frequency_eV": 6.86, "resistivity_times_mean_free_path_along_best_axis_1e-16_ohm_m2": 12.8, "resistivity_times_mean_free_path_along_worst_axis_1e-16_ohm_m2": 51.4}, "structure": {"cell": {"a": 4.386, "c": 8.903}, "sites": [["Pt", "2c", "1/3", "2/3", 0.25], ["Cd", "4f", "1/3", "2/3", 0.5765], ["Ga", "2b", 0, 0, 0.25]], "relaxed_in": "r²SCAN", "starting_structure": "a calculated one from the Alexandria database"}, "ground_state": {"method": "r²SCAN", "program": "dft", "energy_above_hull_meV_per_atom": 0, "magnetic_order": "none"}, "notes_on_the_results": {"notes": ["The plasma frequency is 6.86 eV in the ab plane and 3.15 along c, with a root mean square of 5.89. On their own k-mesh, these sums have 0.18 states per eV and atom at the Fermi level.", "The resistivity times λ is 12.8 × 10⁻¹⁶ Ω m² in the ab plane and 51.4 along c, with a harmonic mean of 17.1."]}, "run_times": {"this_property": ["r²SCAN single point with band energies, 2 runs (8 atoms, 405 k-points): 15 s (bands at 64 k-points) and 30 s (bands at 135 k-points) on 4 vCPUs (Intel Xeon).", "r²SCAN single point with band energies (8 atoms, 405 k-points, bands at 320 k-points): 7 s on 16 vCPUs (AMD EPYC).", "BoltzTraP2, band interpolation and Boltzmann transport, 2 runs (8 atoms, 6 bands): 10 s (135 irreducible k-points) and 13 s (64 irreducible k-points) on 4 vCPUs (AMD EPYC).", "Together these used 6.4 vCPU-minutes."]}}